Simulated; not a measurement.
{"formula": "Y2NiIr3P4", "space_group": "P-4m2", "property": "orbital make-up of the electronic states", "method": {"name": "r²SCAN, with Löwdin's projections of the states", "program": "our DFT code", "known_error": "In our tests on 61 crystals, our DFT code and VASP agreed within 0.05 eV on a centre and 1 point on a share nine times in ten, but another choice of orbitals often changes a share by 10 to 60% of itself, and typically moves a centre by 0.1 eV, or by 0.3 for an early metal's d and 0.7 for a metal's p."}, "notes": ["Our DFT code projects the states on free atoms' orbitals, made orthogonal by Löwdin's method, and our own script averages over energy, so counts and shares are approximate.", "A shell's centre is the mean energy of the middle 80% of its filled states, over all its element's atoms, and its marks are the means around their 10% and 90% points. Its count includes its share of the bonds, so a formally empty shell has one too.", "Energies are from the Fermi level, and states are counted down to −12 eV, or −17 for Y 4d and P 3p. A shell may have gaps between its marks, so its centre is a mean and needn't be a level. Weight in a distant band can pull a mark far out, and the centre too.", "Densities of states are of both spins, and are converged to about 5%, except beside narrow peaks and in dips. Those at the Fermi level are averaged over about 0.1 eV, so beside a steep edge they take in its tail.", "The rest of the states lies in shells that aren't named, such as most elements' outer s, or in no orbital, as between the atoms. Most metals' empty p shells aren't projected on, so their neighbours' counts and shares take in part of that weight.", "The d shell of Y is wide enough to take in part of the neighbours' states, so its weight in the filled states and at the Fermi level can be too high.", "These states are calculated without spin–orbit coupling, which would split Ir 5d."], "values": {"filled_shells": {"Y 4d": {"electrons_per_atom": 2.2, "centre_eV": -3.15, "lower_mark_eV": null, "upper_mark_eV": -0.5}, "Ni 3d": {"electrons_per_atom": 8.9, "centre_eV": -2.13, "lower_mark_eV": -3.8, "upper_mark_eV": -0.8}, "Ir 5d": {"electrons_per_atom": 7.9, "centre_eV": -3.91, "lower_mark_eV": -6.7, "upper_mark_eV": -1.4}, "P 3p": {"electrons_per_atom": 3.6, "centre_eV": -5.26, "lower_mark_eV": -7.7, "upper_mark_eV": -1.3}}, "states_at_the_fermi_level_per_eV_per_atom": 0.42, "mean_states_per_eV_per_atom_in_ranges_from_the_fermi_level": {"−1.5 to 0 eV": 0.53, "−0.3 to 0 eV": 0.55, "0 to 0.3 eV": 0.42, "0 to 1.5 eV": 0.3}, "shares_at_the_fermi_level_percent": {"Ir 5d": 27, "Y 4d": 23, "P 3p": 21, "Ni 3d": 16, "the rest": 13}, "states_at_the_fermi_level_per_eV_per_atom_of_its_element": {"Y 4d": 0.48, "Ni 3d": 0.69, "Ir 5d": 0.38, "P 3p": 0.22}}, "structure": {"cell": {"a": 4.116, "c": 9.345}, "sites": [["Y", "2g", 0, 0.5, 0.2539], ["Ni", "1a", 0, 0, 0], ["Ir", "1b", 0.5, 0.5, 0], ["Ir", "2g", 0, 0.5, 0.6154], ["P", "1c", 0.5, 0.5, 0.5], ["P", "1d", 0, 0, 0.5], ["P", "2g", 0, 0.5, 0.8674]], "relaxed_in": "r²SCAN", "starting_structure": "a calculated one from the Alexandria database"}, "ground_state": {"method": "r²SCAN", "program": "our DFT code", "energy_above_hull_meV_per_atom": 86, "magnetic_order": "none"}, "notes_on_the_results": {"notes": ["Part of Y 4d lies far down, among the s bands, which pull its lower mark down to −9.7 eV, so that isn't given as a value.", "Within 1.5 eV of the Fermi level the density of states, per eV and atom and averaged over about 0.1 eV, is highest (0.74) at the lower end of that range. Within 1.5 eV of the Fermi level it is lowest (0.19) at +1.15 eV."]}, "run_times": {"this_property": ["Our DFT code, r²SCAN single point with density of states (10 atoms, 324 k-points, 1,792-point k-mesh for the density of states): 24 s on 16 vCPUs (AMD EPYC)."]}}